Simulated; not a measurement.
{"formula": "ZnGa12Al6", "space_group": "R-3", "property": "optical response and colour of a metal", "method": {"name": "r²SCAN", "program": "dft", "known_error": "In our tests on 21 metals, its reflectance near 633 nm missed the measured one by 4 percentage points in the median, but by 19 to 28 in copper, TiN and AuAl₂, and in an earlier test by 38 in VN."}, "notes": ["The spectrum is that of independent particles, without local fields or spin–orbit coupling. The free electrons' damping isn't calculated, but taken as 0.1 eV. The transitions between bands are smeared by 0.1 eV, and their lifetimes, which would smooth peaks and dips, are left out.", "A reflectance is a flat surface's at normal incidence, and the colour is that of its mirror reflection in daylight. They and ε are means over polarisations. The film is free-standing and has that mean ε, and the sunlight is AM1.5G. The sphere is far smaller than the wavelength, and a value for a range is a mean over photon energy. The dip is the lowest clear local minimum from 390 to 750 nm, and its place is only rough.", "The lowest plasmon is taken as the first energy at which ε₁ rises through zero with an ε₂ under 2, or under 5 if that zero is sharp. The strongest peak of energy loss can lie far higher. Over 8 eV ε₁ often grazes zero, so the plasmon can be many eV wide, and another zero could have counted. Its energy hasn't been tested against measurement."], "structure": {"cell": {"a": 10.725, "c": 10.578}, "sites": [["Zn", "3a", 0, 0, 0], ["Ga", "18f", 0.0481, 0.254, 0.9351], ["Ga", "18f", 0.0553, 0.2563, 0.4416], ["Al", "18f", 0.0347, 0.1688, 0.6968]], "relaxed_in": "r²SCAN", "starting_structure": "a calculated one from the Alexandria database"}, "values": {"unscreened_plasma_energy_of_free_electrons_eV": 6.36, "least_unscreened_plasma_energy_over_polarisations_eV": 6.17, "polarisation_of_plasmon_and_onset": "none, as they are those of the mean ε", "lowest_plasmon_eV": 14.07, "interband_onset_eV": null, "reflectance_percent": {"450 nm": 78, "550 nm": 81, "633 nm": 83, "650 nm": 83}, "permittivity_at_633_nm": {"ε1": -34, "ε2": 25}, "dip_in_reflectance": {"wavelength_nm": 420, "reflectance_percent": 76}, "interband_ε2": {"0.5 eV": 229, "0.75 eV": 131, "1 eV": 85, "1.25 eV": 56, "1.5 eV": 40, "2 eV": 23, "3 eV": 14, "5 eV": 2.7}, "plasmonic_quality_−ε1/ε2_at_633_nm": 1.4, "colour_CIELAB": {"L*": 92, "a*": 0, "b*": 2, "C*": 2}, "sunlight_absorbed_by_an_opaque_piece_percent": 16, "daylight_through_a_10_nm_film_percent": 13, "width_of_hyperbolic_range_eV": 0.0, "absorption_of_a_small_sphere_in_water_um2_per_um3": {"400 to 700 nm": 6.8, "700 to 1350 nm": 1.3}, "mean_interband_ε2_from_800_to_2500_nm": 97}, "ground_state": {"method": "r²SCAN", "program": "dft", "energy_above_hull_meV_per_atom": 95, "magnetic_order": "none"}, "notes_on_the_results": {"notes": ["The free electrons' plasma energy is 6.36 eV (6.2 across c and 6.7 along c). With the transitions between bands, the lowest plasmon lies at 14.07 eV, where the mean ε₁ rises through zero and ε₂, with the free electrons' part, is 0.12.", "The mean ε₂ of the transitions between bands is already over 1 at 0.3 eV, the lowest energy that is looked at, so no onset is given. A clear window, in which it stays under 1 just above the plasmon, is looked for only where the plasmon lies under 5 eV.", "At 633 nm, depending on the polarisation, it reflects 82% across c and 85% along c, a contrast of 3 points.", "The absorption of a small sphere of it in water has no strong, clear peak between 0.5 and 5 eV, but rises to 50 μm² per μm³ by 5 eV. The sphere's plasmon needs ε₁ near −3.5 and a small ε₂."]}, "run_times": {"this_property": ["r²SCAN single point with independent-particle optics (19 atoms, 160 k-points, 199 bands, k·p interpolation between the k-points): 50 s on 16 vCPUs (AMD EPYC)."]}}